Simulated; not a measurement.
{"formula": "Ra2ZnN2", "space_group": "I4/mmm", "property": "spin–orbit splittings at the band edges", "method": {"name": "r²SCAN with spin–orbit coupling", "program": "dft", "known_error": "In our tests on 11 semiconductors with no atom heavier than tellurium, r²SCAN's split-off energies were typically 5% under the measured ones (in Carrier and Wei, arXiv:cond-mat/0403409), while its gaps are usually too narrow, and its spin splittings have had only one test against measurement (Sakano et al., arXiv:1205.3005)."}, "notes": ["The bands, and so the gap, were made self-consistent with spin–orbit coupling, with no atom moved.", "The crystal has an inversion, which with time reversal keeps every level twofold, so no band's spins are split.", "Coordinates of k are in the reciprocal axes of the conventional cell.", "The remaining notes are on the crystal's structure and ground state.", "Nearly all the compounds of Ra from which the hull is built are copies of like elements' compounds, so a missing competing phase is likelier than usual."], "values": {"r²SCAN_gap_without_the_coupling_eV": 0.64, "r²SCAN_gap_with_the_coupling_eV": 0.57, "valence_top_at": "zone-boundary point k = (0.5, 0.5, 0)", "conduction_bottom_at": "Γ", "valence_spin_splitting_meV": 0, "valence_spin_splitting_coefficient_α_eV_Å": 0, "conduction_spin_splitting_meV": 0, "conduction_spin_splitting_coefficient_α_eV_Å": 0}, "structure": {"cell": {"a": 4.31, "c": 13.146}, "sites": [["Ra", "4e", 0, 0, 0.3457], ["Zn", "2a", 0, 0, 0], ["N", "4e", 0, 0, 0.1385]], "relaxed_in": "r²SCAN", "starting_structure": "a guess, made by putting other elements into another crystal's structure, with its cell estimated from like compounds, by learned potentials and a fit to DFT's volumes"}, "ground_state": {"method": "r²SCAN", "program": "dft", "energy_above_hull_meV_per_atom": 0, "magnetic_order": "none"}, "notes_on_the_results": {"notes": ["Without the coupling, neither edge is a threefold level that lies clear of the other bands, so no split-off energy is given.", "The remaining notes are on the crystal's structure and ground state.", "At its size, the gap in r²SCAN is typically 20 to 40% too narrow, by our tests, and can be under half the real one."]}, "run_times": {"this_property": ["r²SCAN+SOC single point with band energies (5 atoms, 147 k-points, with a search for the band edges over many further k-points): 38 s on 16 vCPUs (Intel Xeon)."]}}